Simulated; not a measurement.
{"formula": "Sr10In2N3", "space_group": "C2/m", "property": "orbital make-up of the electronic states", "method": {"name": "r²SCAN+rVV10, with Löwdin's projections of the states", "program": "our DFT code", "known_error": "In our tests on 61 crystals, our DFT code and VASP agreed within 0.05 eV on a centre and 1 point on a share nine times in ten, but another choice of orbitals often changes a share by 10 to 60% of itself, and typically moves a centre by 0.1 eV, or by 0.3 for an early metal's d and 0.7 for a metal's p."}, "notes": ["Our DFT code projects the states on free atoms' orbitals, made orthogonal by Löwdin's method, and our own script averages over energy, so counts and shares are approximate.", "A shell's centre is the mean energy of the middle 80% of its filled states, over all its element's atoms, and its marks are the means around their 10% and 90% points. Its count includes its share of the bonds, so a formally empty shell has one too.", "What a shell has below the lowest energy that is counted, as in the 2s bands of N, O and F, is left out, so its count can be short.", "Energies are from the Fermi level, and states are counted down to −12 eV, or −17 for In 5s. A shell may have gaps between its marks, so its centre is a mean and needn't be a level. Weight in a distant band can pull a mark far out, and the centre too.", "Densities of states are of both spins, and are converged to about 5%, except beside narrow peaks and in dips. Those at the Fermi level are averaged over about 0.1 eV, so beside a steep edge they take in its tail.", "The rest of the states lies in shells that aren't named, such as most elements' outer s, or in no orbital, as between the atoms. Most metals' empty p shells aren't projected on, so their neighbours' counts and shares take in part of that weight.", "The empty d shell of Sr is projected on for the shares, and not for the counts.", "The d shell of Sr is wide enough to take in part of the neighbours' states, so its weight at the Fermi level can be too high.", "These states are calculated without spin–orbit coupling, which would split In 5p.", "The remaining notes are on the crystal's structure and ground state.", "r²SCAN+rVV10 can give a metal moments that are too large, or that the real one lacks, and can choose the wrong order."], "caution": "Some of these results are doubtful; see the notes after them.", "structure": {"cell": {"a": 24.311, "b": 7.641, "c": 10.683, "beta": 111.97}, "sites": [["Sr", "4e", 0.25, 0.25, 0], ["Sr", "4h", 0, 0.2268, 0.5], ["Sr", "4i", 0.0248, 0, 0.188], ["Sr", "4i", 0.1376, 0, 0.7484], ["Sr", "4i", 0.2325, 0, 0.2608], ["Sr", "4i", 0.4823, 0, 0.8265], ["Sr", "8j", 0.1123, 0.2517, 0.0266], ["Sr", "8j", 0.1506, 0.2351, 0.4726], ["In", "4i", 0.2792, 0, 0.7097], ["In", "4i", 0.3836, 0, 0.2627], ["N", "4g", 0, 0.2536, 0], ["N", "4i", 0.0736, 0, 0.4621], ["N", "4i", 0.1763, 0, 0.0092]], "relaxed_in": "r²SCAN+rVV10", "starting_structure": "a calculated one from the Alexandria database"}, "values": {"filled_shells": {"In 5s": {"electrons_per_atom": 1.6, "centre_eV": -4.88, "lower_mark_eV": -5.2, "upper_mark_eV": -3.5}, "In 5p": {"electrons_per_atom": 3.7, "centre_eV": -0.71, "lower_mark_eV": -1.8, "upper_mark_eV": -0.2}, "N 2p": {"electrons_per_atom": 4.8, "centre_eV": -2.01, "lower_mark_eV": -2.7, "upper_mark_eV": -1.2}}, "states_at_the_fermi_level_per_eV_per_atom": 0.065, "mean_states_per_eV_per_atom_in_ranges_from_the_fermi_level": {"−1.5 to 0 eV": 0.58, "−0.3 to 0 eV": 0.52, "0 to 0.3 eV": 0.1, "0 to 1.5 eV": 0.51}, "shares_at_the_fermi_level_percent": {"Sr 4d": 51, "In 5p": 38, "N 2p": 2, "the rest": 8}, "states_at_the_fermi_level_per_eV_per_atom_of_its_element": {"Sr 4d": 0.049, "In 5s": 0.002, "In 5p": 0.19, "N 2p": 0.008}}, "ground_state": {"method": "r²SCAN+rVV10", "program": "our DFT code", "energy_above_hull_meV_per_atom": 44, "magnetic_order": "ferromagnetic", "kind_of_order_is_decided_in_this_method": false}, "notes_on_the_results": {"notes": ["Averaged over about 0.1 eV, the curve that gives the ranges' means has 0.143 at its own Fermi level, so the figures at the Fermi level depend much on how the states are smeared and sampled.", "Within 1.5 eV of the Fermi level the density of states, per eV and atom and averaged over about 0.1 eV, is highest (0.92) at +1.35 eV. Within 1.5 eV of the Fermi level it is lowest (0.055) at +0.10 eV.", "The remaining notes are on the crystal's structure and ground state.", "The magnetic order is undecided, since the lowest states are too close to rank with confidence.", "The ground state's bands, in r²SCAN+rVV10, touch or overlap only slightly, and that functional can close a real gap."]}, "run_times": {"this_property": ["Our DFT code, r²SCAN+rVV10 single point with density of states, 2 runs (30 atoms, 100 k-points, 567-point k-mesh for the density of states, spin-polarised): 7.8 to 19 min each on 16 vCPUs.", "Of these, the runs added for the analysis of the shells (methods run: r²SCAN+rVV10) used 2.1 vCPU-hours.", "Of these, the runs added for the analysis of the Fermi level (methods run: r²SCAN+rVV10) used 5.0 vCPU-hours.", "A calculation may also rest on runs that weren't added for it."]}}